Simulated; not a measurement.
{"material": "amorphous Hf₀.₆Al₀.₄O₁.₈ on InP", "family": "amorphous insulators on silicon, germanium and other cubic channels", "design": {"channel": "InP", "host": "Hf", "guest": "Al", "share": 0.4, "nitrogen": 0}, "what": "one periodic stack of amorphous Hf₀.₆Al₀.₄O₁.₈ and InP(001), with two interfaces", "formula": "Al22Hf33In48O111P40", "method": "A stack is periodic, with two abrupt interfaces on InP(001), and has no native oxide, interlayer, hydrogen or fixed charge. Both of the channel's faces end in In. The insulator has just enough extra anions to take the electrons of the faces' cut bonds. The insulator was melted and quenched between the faces by the learned potential PET-MAD, with every mass set to 25 u, under restraints that keep the channel whole, its back bonds free of anions, the anions apart and the film unpolarised. Then r²SCAN relaxed it for up to about eight steps at one k-point, with the channel's inner planes held, and lined up the two sides by the potentials at their atoms. The insulator's edges are medians over 6 cells of the glass alone, which PET-MAD quenched and r²SCAN relaxed. They are from PBE0 with 1/ε∞ of exact exchange, in one snapshot of PET-MAD's zero-point and 300 K vibrations. The channel's edges are HSE06's at r²SCAN's lattice, with the valence edge raised as spin–orbit coupling raises r²SCAN's. The code is our DFT code, but for the channel's lattice and spin–orbit shift and the glass's ε∞, which are VASP's.", "check_against_measurements": {"summary": "This method failed its check, against internal photoemission from one group on 12 channels and photoemission from seven groups on silicon. Between channels, a change in the insulator's conduction edge over the channel's valence edge was 0.68 eV off (root mean square), where 0.5 was allowed and predicting no change gives 0.70. A change of insulator was 0.69 eV off for electrons, against 0.64, and 0.87 for holes, against 0.92. Without silica, both were about twice as far off as predicting no change. Against internal photoemission, the conduction edges of insulators other than silica lay 0.5 eV too low on silicon, on average, and 0.5 eV too high on germanium. Barriers for holes were 0.7 eV too high on average, and Al₂O₃'s and HfO₂'s on silicon 0.9 to 2.3 eV too high. Nine of the alloy channels weren't compared, SiGe among them. The channel's gap, which the barrier for electrons subtracts, is unchecked, as are the density, the permittivity and the bonds.", "properties": {}}, "caveats": ["The potential feels no long-range field, and it sets where the ions near the interface end up, and so the interface's dipole. Melting eight pairs again in r²SCAN moved their mean barriers by up to 0.7 eV, and the standard errors leave that out.", "A stack has a gap if r²SCAN gives it over 0.3 eV at its one k-point. The others are averaged in, and the mean is unsound if they are the majority.", "By our own rule, a cell is partly crystallised if its cations' strongest Bragg peak is over half a perfect crystal's. Glassy ones have 0.15 to 0.4 of it, and some lie between.", "The hybrid's gaps of these glasses can miss those of real films by about 2 eV either way. Silica's is 9.9 eV against a measured 8.9 (Afanas'ev and Stesmans, 2000)."], "this_stack": {"electron_barrier_ev": 3.229, "hole_barrier_ev": 2.021, "r2scan_gap_at_one_k_point_ev": 1.774}, "mean_of_all_stacks": {"electron_barrier_ev": 2.745, "hole_barrier_ev": 2.508, "percent_with_a_gap": 100.0}, "partly_crystallised": false, "strongest_bragg_peak_of_the_cations": 0.184, "mean_atom_of_the_channel_faces": {"bonds_to_insulator_anions": 2.188, "bonds_to_insulator_cations": 0.312, "bonds_along_the_face": 0.0, "share_with_under_four_bonds": 0.062}, "largest_force_left_ev_angstrom": 0.111, "quench_ps": 13.8, "structure_from_learned_potential": {"lattice_angstrom": [[11.81, 0.0, 0.0], [0.0, 11.81, 0.0], [0.0, 0.0, 32.021]], "sites_fractional": [["In", 0.9908, 0.9841, 0.4525], ["In", 0.2577, 0.253, 0.4604], ["In", 0.0195, 0.5078, 0.4547], ["In", 0.2472, 0.7488, 0.4592], ["In", 0.4937, 0.9868, 0.461], ["In", 0.7224, 0.2304, 0.4507], ["In", 0.4591, 0.4999, 0.4831], ["In", 0.7939, 0.7549, 0.4709], ["P", 0.1338, 0.3696, 0.412], ["P", 0.3783, 0.1218, 0.4158], ["P", 0.1274, 0.8706, 0.4103], ["P", 0.3829, 0.6197, 0.4184], ["P", 0.6099, 0.3893, 0.4221], ["P", 0.8754, 0.1253, 0.4131], ["P", 0.6398, 0.8647, 0.4229], ["P", 0.8773, 0.6244, 0.4149], ["In", 0.0031, 0.2524, 0.3674], ["In", 0.2525, 0.0018, 0.368], ["In", 0.9979, 0.747, 0.3671], ["In", 0.2574, 0.504, 0.3693], ["In", 0.501, 0.2547, 0.3703], ["In", 0.7448, 0.9929, 0.3694], ["In", 0.5049, 0.7477, 0.3722], ["In", 0.7448, 0.4979, 0.371], ["P", 0.125, 0.125, 0.3227], ["P", 0.375, 0.375, 0.3227], ["P", 0.125, 0.625, 0.3227], ["P", 0.375, 0.875, 0.3227], ["P", 0.625, 0.125, 0.3227], ["P", 0.875, 0.375, 0.3227], ["P", 0.625, 0.625, 0.3227], ["P", 0.875, 0.875, 0.3227], ["In", 0.0, 0.0, 0.2766], ["In", 0.25, 0.25, 0.2766], ["In", 0.0, 0.5, 0.2766], ["In", 0.25, 0.75, 0.2766], ["In", 0.5, 0.0, 0.2766], ["In", 0.75, 0.25, 0.2766], ["In", 0.5, 0.5, 0.2766], ["In", 0.75, 0.75, 0.2766], ["P", 0.125, 0.375, 0.2305], ["P", 0.375, 0.125, 0.2305], ["P", 0.125, 0.875, 0.2305], ["P", 0.375, 0.625, 0.2305], ["P", 0.625, 0.375, 0.2305], ["P", 0.875, 0.125, 0.2305], ["P", 0.625, 0.875, 0.2305], ["P", 0.875, 0.625, 0.2305], ["In", 0.0, 0.25, 0.1844], ["In", 0.25, 0.0, 0.1844], ["In", 0.0, 0.75, 0.1844], ["In", 0.25, 0.5, 0.1844], ["In", 0.5, 0.25, 0.1844], ["In", 0.75, 0.0, 0.1844], ["In", 0.5, 0.75, 0.1844], ["In", 0.75, 0.5, 0.1844], ["P", 0.125, 0.125, 0.1383], ["P", 0.375, 0.375, 0.1383], ["P", 0.125, 0.625, 0.1383], ["P", 0.375, 0.875, 0.1383], ["P", 0.625, 0.125, 0.1383], ["P", 0.875, 0.375, 0.1383], ["P", 0.625, 0.625, 0.1383], ["P", 0.875, 0.875, 0.1383], ["In", 0.9976, 0.0031, 0.0921], ["In", 0.2401, 0.2644, 0.0914], ["In", 0.0019, 0.5026, 0.0926], ["In", 0.2538, 0.7464, 0.09], ["In", 0.497, 0.0029, 0.0966], ["In", 0.7529, 0.2465, 0.0928], ["In", 0.4946, 0.5062, 0.09], ["In", 0.7449, 0.7529, 0.0919], ["P", 0.1296, 0.3986, 0.0419], ["P", 0.3716, 0.1274, 0.0542], ["P", 0.117, 0.8701, 0.045], ["P", 0.3868, 0.6424, 0.0378], ["P", 0.617, 0.3643, 0.0477], ["P", 0.8901, 0.1401, 0.0441], ["P", 0.6226, 0.8916, 0.0502], ["P", 0.8738, 0.6255, 0.0473], ["In", 0.0073, 0.2731, 0.9933], ["In", 0.2387, 0.0131, 0.0095], ["In", 0.9733, 0.769, 0.9997], ["In", 0.252, 0.5272, 0.9906], ["In", 0.5098, 0.2169, 0.0043], ["In", 0.7558, 0.0122, 0.0068], ["In", 0.4983, 0.8031, 0.9944], ["In", 0.773, 0.4685, 0.0105], ["Hf", 0.1865, 0.6115, 0.5427], ["O", 0.9988, 0.6172, 0.7208], ["Hf", 0.4171, 0.639, 0.8717], ["O", 0.0227, 0.6004, 0.5649], ["O", 0.449, 0.737, 0.6574], ["O", 0.1933, 0.4466, 0.6835], ["O", 0.948, 0.8164, 0.7622], ["O", 0.1287, 0.465, 0.8482], ["Hf", 0.3189, 0.0911, 0.6174], ["Hf", 0.4418, 0.5949, 0.5781], ["O", 0.5774, 0.2013, 0.5849], ["Al", 0.9025, 0.136, 0.5935], ["Hf", 0.5203, 0.1694, 0.6999], ["Hf", 0.6039, 0.1544, 0.9125], ["Hf", 0.937, 0.9998, 0.7566], ["O", 0.6856, 0.2544, 0.7051], ["O", 0.1091, 0.8997, 0.9055], ["Hf", 0.5087, 0.3407, 0.6077], ["Al", 0.0947, 0.5842, 0.8132], ["Hf", 0.867, 0.6668, 0.759], ["O", 0.1729, 0.049, 0.6483], ["O", 0.1895, 0.8993, 0.7583], ["Hf", 0.8512, 0.0787, 0.8694], ["O", 0.8328, 0.8688, 0.9843], ["O", 0.2362, 0.0295, 0.564], ["O", 0.0042, 0.2292, 0.5669], ["O", 0.3636, 0.1284, 0.6771], ["O", 0.0603, 0.9603, 0.7061], ["Al", 0.6736, 0.9123, 0.6969], ["O", 0.7362, 0.6464, 0.8954], ["O", 0.6986, 0.3994, 0.8546], ["O", 0.2132, 0.4826, 0.7743], ["Hf", 0.0185, 0.4695, 0.6847], ["Al", 0.1143, 0.125, 0.5463], ["O", 0.384, 0.7493, 0.7596], ["Hf", 0.2903, 0.4127, 0.8331], ["O", 0.3473, 0.9208, 0.6963], ["O", 0.0267, 0.1372, 0.8778], ["O", 0.5726, 0.5413, 0.5334], ["O", 0.6455, 0.9163, 0.5744], ["O", 0.6307, 0.0527, 0.678], ["Al", 0.6818, 0.6864, 0.8435], ["O", 0.3031, 0.1072, 0.7595], ["O", 0.7777, 0.6676, 0.5241], ["O", 0.6441, 0.7549, 0.9591], ["Hf", 0.089, 0.7784, 0.7242], ["O", 0.455, 0.3538, 0.8128], ["Hf", 0.3445, 0.9021, 0.543], ["Hf", 0.0346, 0.8856, 0.5445], ["Hf", 0.7889, 0.1329, 0.6837], ["O", 0.3665, 0.5626, 0.7166], ["O", 0.8784, 0.02, 0.8129], ["O", 0.5102, 0.776, 0.8847], ["Al", 0.7788, 0.9268, 0.6022], ["Hf", 0.1181, 0.735, 0.9032], ["Hf", 0.0503, 0.3239, 0.8723], ["O", 0.4918, 0.3125, 0.6679], ["O", 0.3642, 0.3548, 0.4951], ["Hf", 0.2717, 0.8511, 0.8101], ["O", 0.963, 0.5425, 0.7928], ["Hf", 0.2468, 0.2472, 0.9386], ["Hf", 0.0338, 0.9423, 0.6411], ["Hf", 0.7662, 0.3823, 0.9133], ["O", 0.073, 0.3364, 0.7286], ["O", 0.1753, 0.6926, 0.7808], ["O", 0.5592, 0.8564, 0.7235], ["O", 0.2284, 0.2894, 0.8786], ["O", 0.2031, 0.2278, 0.522], ["O", 0.3604, 0.8738, 0.4811], ["O", 0.6014, 0.6522, 0.6063], ["Hf", 0.9729, 0.6926, 0.6159], ["Hf", 0.5759, 0.9094, 0.8553], ["Hf", 0.623, 0.0755, 0.5492], ["O", 0.569, 0.3256, 0.9208], ["O", 0.1786, 0.4375, 0.5553], ["O", 0.6763, 0.4263, 0.7781], ["Hf", 0.2359, 0.0254, 0.7108], ["O", 0.6487, 0.1186, 0.4898], ["Hf", 0.8364, 0.4355, 0.812], ["Al", 0.8136, 0.3842, 0.6258], ["Al", 0.7198, 0.3918, 0.7253], ["O", 0.777, 0.6163, 0.8094], ["O", 0.0878, 0.594, 0.6471], ["O", 0.4351, 0.9101, 0.8108], ["O", 0.2037, 0.0083, 0.8336], ["O", 0.8044, 0.4535, 0.679], ["O", 0.1935, 0.6384, 0.9475], ["O", 0.0711, 0.0277, 0.5071], ["O", 0.6956, 0.5007, 0.9542], ["O", 0.7908, 0.064, 0.5684], ["O", 0.6945, 0.8532, 0.6465], ["O", 0.7539, 0.6697, 0.7131], ["Al", 0.9741, 0.2621, 0.7606], ["O", 0.0559, 0.6823, 0.8522], ["Al", 0.3039, 0.6091, 0.7654], ["O", 0.8283, 0.4287, 0.5707], ["O", 0.0638, 0.1273, 0.7729], ["O", 0.2782, 0.6324, 0.5976], ["O", 0.8589, 0.9626, 0.9101], ["O", 0.9266, 0.8579, 0.4938], ["O", 0.1394, 0.6151, 0.4814], ["O", 0.4946, 0.015, 0.8987], ["Al", 0.1362, 0.0295, 0.8838], ["O", 0.9706, 0.4049, 0.63], ["O", 0.5627, 0.5795, 0.8421], ["O", 0.0984, 0.823, 0.6011], ["O", 0.795, 0.9719, 0.7207], ["O", 0.1871, 0.8011, 0.5281], ["Al", 0.633, 0.6236, 0.9336], ["O", 0.9889, 0.7924, 0.6693], ["O", 0.7722, 0.2111, 0.9068], ["O", 0.0216, 0.0311, 0.5828], ["O", 0.4193, 0.502, 0.6416], ["O", 0.4192, 0.1701, 0.9494], ["O", 0.2346, 0.7269, 0.6941], ["O", 0.725, 0.8358, 0.8678], ["O", 0.6151, 0.7879, 0.8069], ["O", 0.4131, 0.4263, 0.5671], ["O", 0.3627, 0.3412, 0.7308], ["Hf", 0.689, 0.587, 0.6649], ["O", 0.2512, 0.079, 0.9148], ["Al", 0.2168, 0.3827, 0.7334], ["O", 0.3504, 0.6026, 0.5217], ["O", 0.8171, 0.6194, 0.6207], ["O", 0.2782, 0.7561, 0.8642], ["Hf", 0.2654, 0.5871, 0.6584], ["Al", 0.4576, 0.4288, 0.9272], ["Hf", 0.0023, 0.4056, 0.5606], ["O", 0.958, 0.2992, 0.8163], ["O", 0.6575, 0.4333, 0.6172], ["O", 0.4722, 0.013, 0.5257], ["O", 0.9586, 0.7309, 0.936], ["O", 0.3746, 0.4667, 0.8842], ["O", 0.1652, 0.1623, 0.9865], ["O", 0.8587, 0.3696, 0.7517], ["Al", 0.196, 0.1248, 0.7968], ["O", 0.635, 0.1091, 0.9718], ["O", 0.9673, 0.4103, 0.5022], ["O", 0.3518, 0.5789, 0.8173], ["O", 0.3736, 0.9272, 0.9728], ["O", 0.8734, 0.0207, 0.6397], ["Al", 0.4512, 0.4457, 0.6953], ["O", 0.8275, 0.2307, 0.6308], ["O", 0.6717, 0.0647, 0.8632], ["Al", 0.2962, 0.3365, 0.5473], ["O", 0.4232, 0.9612, 0.6054], ["Al", 0.511, 0.8244, 0.7724], ["O", 0.9057, 0.4171, 0.8808], ["Al", 0.5819, 0.4377, 0.8204], ["Hf", 0.7199, 0.5654, 0.5647], ["Hf", 0.5354, 0.8278, 0.6145], ["O", 0.2522, 0.2664, 0.8002], ["Al", 0.3807, 0.7815, 0.7025], ["O", 0.3471, 0.3845, 0.9628], ["Al", 0.3822, 0.0279, 0.9324], ["O", 0.858, 0.3555, 0.9717], ["O", 0.3405, 0.2434, 0.5923], ["Hf", 0.804, 0.8046, 0.9235], ["O", 0.8944, 0.84, 0.5862], ["O", 0.086, 0.3199, 0.9365], ["Al", 0.3935, 0.2476, 0.7743], ["O", 0.9012, 0.1575, 0.7283], ["O", 0.4428, 0.772, 0.5651], ["O", 0.492, 0.5768, 0.9313], ["O", 0.5141, 0.1739, 0.7592], ["O", 0.5973, 0.4841, 0.7037]]}, "structure_after_r2scan": {"lattice_angstrom": [[11.81, 0.0, 0.0], [0.0, 11.81, 0.0], [0.0, 0.0, 32.021]], "sites_fractional": [["In", 0.9875, 0.9815, 0.4515], ["In", 0.2531, 0.2508, 0.46], ["In", 0.0134, 0.5049, 0.4547], ["In", 0.2447, 0.7457, 0.4606], ["In", 0.4902, 0.9871, 0.4612], ["In", 0.7226, 0.2304, 0.4523], ["In", 0.4513, 0.5003, 0.4834], ["In", 0.7888, 0.7526, 0.4706], ["P", 0.1308, 0.3693, 0.4118], ["P", 0.3761, 0.1216, 0.4154], ["P", 0.1269, 0.8688, 0.4105], ["P", 0.3807, 0.6192, 0.4184], ["P", 0.6096, 0.3879, 0.4223], ["P", 0.8729, 0.1251, 0.4129], ["P", 0.6369, 0.8652, 0.4229], ["P", 0.874, 0.6239, 0.4144], ["In", 0.0014, 0.2511, 0.3674], ["In", 0.251, 0.0003, 0.3682], ["In", 0.9971, 0.7459, 0.3675], ["In", 0.2559, 0.5031, 0.3696], ["In", 0.5011, 0.2543, 0.3708], ["In", 0.7435, 0.9924, 0.3696], ["In", 0.5038, 0.7474, 0.3726], ["In", 0.7434, 0.4958, 0.3711], ["P", 0.125, 0.125, 0.3227], ["P", 0.375, 0.375, 0.3227], ["P", 0.125, 0.625, 0.3227], ["P", 0.375, 0.875, 0.3227], ["P", 0.625, 0.125, 0.3227], ["P", 0.875, 0.375, 0.3227], ["P", 0.625, 0.625, 0.3227], ["P", 0.875, 0.875, 0.3227], ["In", 0.0, 0.0, 0.2766], ["In", 0.25, 0.25, 0.2766], ["In", 0.0, 0.5, 0.2766], ["In", 0.25, 0.75, 0.2766], ["In", 0.5, 0.0, 0.2766], ["In", 0.75, 0.25, 0.2766], ["In", 0.5, 0.5, 0.2766], ["In", 0.75, 0.75, 0.2766], ["P", 0.125, 0.375, 0.2305], ["P", 0.375, 0.125, 0.2305], ["P", 0.125, 0.875, 0.2305], ["P", 0.375, 0.625, 0.2305], ["P", 0.625, 0.375, 0.2305], ["P", 0.875, 0.125, 0.2305], ["P", 0.625, 0.875, 0.2305], ["P", 0.875, 0.625, 0.2305], ["In", 0.0, 0.25, 0.1844], ["In", 0.25, 0.0, 0.1844], ["In", 0.0, 0.75, 0.1844], ["In", 0.25, 0.5, 0.1844], ["In", 0.5, 0.25, 0.1844], ["In", 0.75, 0.0, 0.1844], ["In", 0.5, 0.75, 0.1844], ["In", 0.75, 0.5, 0.1844], ["P", 0.125, 0.125, 0.1383], ["P", 0.375, 0.375, 0.1383], ["P", 0.125, 0.625, 0.1383], ["P", 0.375, 0.875, 0.1383], ["P", 0.625, 0.125, 0.1383], ["P", 0.875, 0.375, 0.1383], ["P", 0.625, 0.625, 0.1383], ["P", 0.875, 0.875, 0.1383], ["In", 0.9968, 0.003, 0.0917], ["In", 0.24, 0.2647, 0.0907], ["In", 0.0016, 0.5025, 0.092], ["In", 0.2533, 0.7459, 0.0897], ["In", 0.4961, 0.004, 0.0958], ["In", 0.7518, 0.2463, 0.0923], ["In", 0.4944, 0.5057, 0.0896], ["In", 0.7446, 0.7527, 0.0915], ["P", 0.1284, 0.3985, 0.0405], ["P", 0.3706, 0.128, 0.0526], ["P", 0.1145, 0.8681, 0.0444], ["P", 0.3842, 0.6402, 0.0371], ["P", 0.6138, 0.3617, 0.0468], ["P", 0.8877, 0.1384, 0.0431], ["P", 0.6203, 0.8896, 0.0494], ["P", 0.8719, 0.6237, 0.0464], ["In", 0.0048, 0.2714, 0.9925], ["In", 0.2359, 0.012, 0.009], ["In", 0.97, 0.7672, 0.9985], ["In", 0.2513, 0.5248, 0.9881], ["In", 0.5055, 0.2181, 0.0011], ["In", 0.7528, 0.0095, 0.0054], ["In", 0.4948, 0.8003, 0.994], ["In", 0.7702, 0.4658, 0.0097], ["Hf", 0.1773, 0.6103, 0.5424], ["O", 0.9895, 0.6151, 0.72], ["Hf", 0.4073, 0.6343, 0.8723], ["O", 0.0133, 0.597, 0.5639], ["O", 0.4351, 0.7331, 0.6554], ["O", 0.1849, 0.449, 0.6848], ["O", 0.9395, 0.8139, 0.7616], ["O", 0.1201, 0.4572, 0.8472], ["Hf", 0.3109, 0.0907, 0.6164], ["Hf", 0.4332, 0.5957, 0.5781], ["O", 0.5653, 0.1981, 0.5861], ["Al", 0.8953, 0.1342, 0.5932], ["Hf", 0.5144, 0.1667, 0.6982], ["Hf", 0.5968, 0.1484, 0.9114], ["Hf", 0.9295, 0.997, 0.756], ["O", 0.6773, 0.2513, 0.7034], ["O", 0.0998, 0.8941, 0.9008], ["Hf", 0.4977, 0.3404, 0.6077], ["Al", 0.0891, 0.5751, 0.8102], ["Hf", 0.8595, 0.6637, 0.7591], ["O", 0.1685, 0.042, 0.6474], ["O", 0.1828, 0.8989, 0.7576], ["Hf", 0.8436, 0.0738, 0.8689], ["O", 0.8287, 0.8642, 0.9834], ["O", 0.2284, 0.0292, 0.5627], ["O", 0.9961, 0.2281, 0.5661], ["O", 0.3575, 0.1256, 0.6757], ["O", 0.0532, 0.9567, 0.7054], ["Al", 0.6677, 0.9069, 0.6963], ["O", 0.7297, 0.6405, 0.8949], ["O", 0.6876, 0.3948, 0.8545], ["O", 0.2007, 0.4843, 0.7744], ["Hf", 0.0107, 0.4681, 0.684], ["Al", 0.1067, 0.1249, 0.5455], ["O", 0.3752, 0.749, 0.7602], ["Hf", 0.2827, 0.4081, 0.833], ["O", 0.3473, 0.9185, 0.6976], ["O", 0.0192, 0.1321, 0.8769], ["O", 0.5641, 0.5433, 0.5329], ["O", 0.6362, 0.9159, 0.574], ["O", 0.6229, 0.0468, 0.6772], ["Al", 0.6734, 0.6806, 0.8433], ["O", 0.2949, 0.1079, 0.758], ["O", 0.7715, 0.6627, 0.5231], ["O", 0.6394, 0.752, 0.9581], ["Hf", 0.0806, 0.7764, 0.7238], ["O", 0.4449, 0.3493, 0.8115], ["Hf", 0.3381, 0.902, 0.5428], ["Hf", 0.0269, 0.8855, 0.5436], ["Hf", 0.7805, 0.129, 0.6828], ["O", 0.359, 0.5673, 0.7162], ["O", 0.8704, 0.0164, 0.8122], ["O", 0.5044, 0.7686, 0.884], ["Al", 0.7704, 0.925, 0.6014], ["Hf", 0.1146, 0.7296, 0.9001], ["Hf", 0.0409, 0.3194, 0.8713], ["O", 0.4817, 0.3112, 0.6676], ["O", 0.3563, 0.3554, 0.4943], ["Hf", 0.268, 0.8523, 0.8088], ["O", 0.9541, 0.5368, 0.7917], ["Hf", 0.242, 0.2416, 0.9368], ["Hf", 0.0261, 0.9397, 0.6406], ["Hf", 0.7583, 0.3776, 0.9131], ["O", 0.0626, 0.334, 0.7276], ["O", 0.1666, 0.6914, 0.7785], ["O", 0.5544, 0.8457, 0.7223], ["O", 0.222, 0.2804, 0.8764], ["O", 0.196, 0.2269, 0.5209], ["O", 0.3568, 0.8739, 0.4807], ["O", 0.5927, 0.6509, 0.6061], ["Hf", 0.9637, 0.6907, 0.6152], ["Hf", 0.5709, 0.9032, 0.8547], ["Hf", 0.6153, 0.0758, 0.5494], ["O", 0.5645, 0.3206, 0.9222], ["O", 0.1696, 0.4366, 0.5534], ["O", 0.6651, 0.4215, 0.7777], ["Hf", 0.2315, 0.0207, 0.7099], ["O", 0.6423, 0.1182, 0.4896], ["Hf", 0.8262, 0.431, 0.8115], ["Al", 0.8048, 0.3815, 0.6254], ["Al", 0.7096, 0.3882, 0.725], ["O", 0.7685, 0.6101, 0.8091], ["O", 0.0794, 0.5923, 0.6459], ["O", 0.4325, 0.9092, 0.8097], ["O", 0.1998, 0.0106, 0.8321], ["O", 0.7942, 0.4501, 0.6783], ["O", 0.2048, 0.6302, 0.9405], ["O", 0.0626, 0.0281, 0.5063], ["O", 0.6891, 0.4976, 0.9541], ["O", 0.7832, 0.0628, 0.5677], ["O", 0.6878, 0.85, 0.6455], ["O", 0.7474, 0.6652, 0.7128], ["Al", 0.9636, 0.2589, 0.7597], ["O", 0.0535, 0.673, 0.85], ["Al", 0.2954, 0.6085, 0.7656], ["O", 0.8187, 0.4258, 0.5698], ["O", 0.0546, 0.1246, 0.7717], ["O", 0.2688, 0.6306, 0.5969], ["O", 0.8493, 0.9581, 0.9099], ["O", 0.9218, 0.8556, 0.4923], ["O", 0.1316, 0.6139, 0.4808], ["O", 0.489, 0.0076, 0.898], ["Al", 0.1296, 0.0263, 0.882], ["O", 0.9619, 0.4042, 0.629], ["O", 0.5531, 0.5752, 0.8419], ["O", 0.0888, 0.8202, 0.5998], ["O", 0.7879, 0.9685, 0.7197], ["O", 0.1809, 0.8014, 0.527], ["Al", 0.6262, 0.6199, 0.9331], ["O", 0.9797, 0.79, 0.6681], ["O", 0.7646, 0.2064, 0.9055], ["O", 0.0145, 0.0301, 0.5824], ["O", 0.4087, 0.4991, 0.6412], ["O", 0.4141, 0.1644, 0.9469], ["O", 0.2253, 0.7303, 0.6925], ["O", 0.7191, 0.8291, 0.8671], ["O", 0.6089, 0.7819, 0.8062], ["O", 0.4055, 0.4268, 0.566], ["O", 0.3523, 0.3454, 0.73], ["Hf", 0.6805, 0.5837, 0.6649], ["O", 0.2438, 0.0714, 0.9146], ["Al", 0.205, 0.3803, 0.7346], ["O", 0.3412, 0.6047, 0.5206], ["O", 0.8085, 0.6166, 0.62], ["O", 0.2735, 0.7564, 0.8621], ["Hf", 0.2565, 0.5886, 0.6581], ["Al", 0.4533, 0.4241, 0.9271], ["Hf", 0.9927, 0.4051, 0.5599], ["O", 0.9487, 0.2938, 0.8154], ["O", 0.6485, 0.4311, 0.6162], ["O", 0.4651, 0.0137, 0.5253], ["O", 0.9565, 0.7252, 0.9349], ["O", 0.3713, 0.4584, 0.8835], ["O", 0.1609, 0.16, 0.9854], ["O", 0.8479, 0.3656, 0.7513], ["Al", 0.1868, 0.1251, 0.7951], ["O", 0.6303, 0.104, 0.9703], ["O", 0.9564, 0.4055, 0.5011], ["O", 0.3424, 0.5747, 0.8174], ["O", 0.3694, 0.9241, 0.9726], ["O", 0.8655, 0.0181, 0.6387], ["Al", 0.4403, 0.4448, 0.6952], ["O", 0.8204, 0.2281, 0.6302], ["O", 0.6653, 0.0586, 0.8621], ["Al", 0.288, 0.3366, 0.5467], ["O", 0.4143, 0.9597, 0.6046], ["Al", 0.5055, 0.82, 0.7718], ["O", 0.8962, 0.4115, 0.8797], ["Al", 0.5719, 0.4335, 0.8201], ["Hf", 0.7116, 0.5638, 0.5647], ["Hf", 0.5267, 0.827, 0.6146], ["O", 0.2387, 0.27, 0.7959], ["Al", 0.3741, 0.7769, 0.7024], ["O", 0.3434, 0.3772, 0.9621], ["Al", 0.3763, 0.0217, 0.9312], ["O", 0.8537, 0.3519, 0.9708], ["O", 0.3292, 0.2445, 0.5916], ["Hf", 0.7993, 0.7983, 0.923], ["O", 0.8856, 0.8384, 0.5846], ["O", 0.0814, 0.3157, 0.9351], ["Al", 0.3838, 0.2471, 0.772], ["O", 0.8919, 0.1544, 0.7273], ["O", 0.4365, 0.7717, 0.5646], ["O", 0.4852, 0.572, 0.9317], ["O", 0.5047, 0.174, 0.757], ["O", 0.5874, 0.4814, 0.7033]]}, "definitions": "The barrier for holes is the channel's valence edge less the insulator's, and that for electrons is the insulator's conduction edge less the channel's. By our own rule, the glass's valence edge passes over one filled level for every 20 anions, which in oxides usually puts it 0.2 to 0.7 eV under the highest, and with nitrogen can put it further. Its conduction edge passes over up to as many empty levels that are spread over fewer than ten atoms.", "run_times": ["r²SCAN and HSE06 on the channel's crystal in our DFT code (8 atoms): 28 s on 16 vCPUs (AMD EPYC).", "melt, quench and vibrations of the glass with PET-MAD, 6 runs (112 atoms): 1,629 to 2,533 s each on 4 vCPUs (AMD EPYC).", "r²SCAN relaxation of the glass in our DFT code, 6 runs (112 atoms): 223 to 724 s each on 16 vCPUs (AMD EPYC, Intel Xeon).", "levels of the glass in our DFT code, once with HSE06 and twice with dielectric-dependent PBE0, 6 runs (112 atoms): 414 to 774 s each on 16 vCPUs (AMD EPYC, Intel Xeon).", "melt and quench of the insulator on the channel with PET-MAD, 10 runs (254 atoms): 1,169 to 1,698 s each on 16 vCPUs (AMD EPYC).", "r²SCAN relaxation of the stack in our DFT code, 10 runs (254 atoms): 246 to 497 s each on 16 vCPUs (AMD EPYC, Intel Xeon)."]}